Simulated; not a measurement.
{"formula": "DyCl3", "space_group": "Cmcm", "property": "one free layer's structure and bands, and the energy to peel it off the crystal", "method": {"name": "r²SCAN+rVV10, with HSE06 for the gap that is marked so", "program": "our DFT code", "known_error": "In our tests its exfoliation energies lay within the wide scatter of measurements for three crystals and 35% under the one measurement for a fourth, the gaps of 11 monolayers were on average a fifth narrower than tunnelling spectra give on a substrate (which itself narrows them), and the ionisation energies of three dichalcogenides were within 0.15 eV of the usual values on a substrate, so that with the narrow gaps their affinities came out 0.4 to 0.6 eV too large, while wide-gap BN's ionisation energy was 1.5 eV too small. Those tests were all without HSE06."}, "notes": ["The band edges leave out the 4f levels of Dy, which may really lie in the gap and set the ionisation energy or the affinity.", "The layer's values leave out spin–orbit coupling.", "The shortest contact between the crystal's layers is Cl–Cl.", "The layer was relaxed with about 14 Å of vacuum between its images, keeping its symmetry, and wasn't tested for distortions or unstable vibrations. Its cell is converged to about 0.3% by its stress, with any steps made between relaxations in fixed cells.", "The space group and the ground state are the bulk crystal's, as are the sizes of the errors in the later notes, though their warnings about the method hold for the layer too.", "The remaining notes are on the crystal's structure and ground state.", "Dy is calculated as trivalent, with its 4f electrons held in the core, so their moment and levels are left out. Its PAW file is pslibrary's, regenerated with an added f projector that was set by agreement with VASP.", "The gap in r²SCAN+rVV10 is usually too narrow, but the 4f levels that are left out, above all Pr's and Tb's, can really lie inside a wide gap, and make the real one narrower still."], "caution": "Some of these results are doubtful; see the notes after them.", "structure": {"free_layer": {"layer_group_in_its_standard_setting": "pmmn", "cell": {"a": 3.757, "b": 8.457, "gamma": 90.0}, "columns": ["element", "x", "y", "height_Å"], "atoms": [["Dy", 0.75, 0.25, -0.123], ["Dy", 0.25, 0.75, 0.123], ["Cl", 0.25, 0.25, -1.97], ["Cl", 0.75, 0.5676, -1.21], ["Cl", 0.75, 0.9324, -1.21], ["Cl", 0.25, 0.0676, 1.21], ["Cl", 0.25, 0.4324, 1.21], ["Cl", 0.75, 0.75, 1.97]], "relaxed_in": "r²SCAN+rVV10"}, "bulk_crystal": {"cell": {"a": 3.781, "b": 11.759, "c": 8.444}, "sites": [["Dy", "4c", 0, 0.2427, 0.25], ["Cl", "4c", 0, 0.5848, 0.25], ["Cl", "8f", 0, 0.1477, 0.5664]], "relaxed_in": "r²SCAN+rVV10", "starting_structure": "a measured one from the Crystallography Open Database"}}, "values": {"exfoliation_energy_meV_per_Å2": 15.8, "exfoliation_energy_meV_per_atom": 63, "layer_band_gap_eV": 4.36, "layer_gap_is_direct": true, "layer_valence_top_at": "Γ", "layer_conduction_bottom_at": "Γ", "layer_band_gap_hse06_eV": 5.19, "layer_ionisation_energy_eV": 7.93, "layer_electron_affinity_eV": 3.57, "layer_magnetic_order_without_4f_moments": "none", "layer_thickness_between_outermost_nuclei_Å": 3.94, "layer_strain_when_freed_percent": {"least": -0.6, "greatest": 0.2}, "layer_spacing_in_the_crystal_Å": 5.88, "shortest_contact_between_layers_Å": 3.65}, "ground_state": {"method": "r²SCAN+rVV10", "program": "our DFT code", "energy_above_hull_meV_per_atom": 0, "magnetic_order_without_4f_moments": "none"}, "repeats": [{"of": "the peeling of one layer", "report": ["VASP repeated the free layer in r²SCAN+rVV10, with its atoms where our DFT code left them, and our DFT code's figures are in brackets: its gap is 4.39 eV (4.36), its highest filled level lies 7.92 eV below the vacuum's (7.93), its lowest empty one 3.53 eV (3.57) and the exfoliation energy is 15.9 meV/Å² (15.8). The band edges were looked for on a mesh, at the special points and where our DFT code has them, in the cell that it finds for the bands, with no further search.", "The f projector that our DFT code uses for Dy was set by agreement with VASP, so the two codes aren't wholly independent here."]}], "notes_on_the_results": {"notes": ["Where the edges lie is less sure than the gap, since other valleys may come close.", "In HSE06, by our DFT code, at the same positions and without spin–orbit coupling, the layer's gap is 5.19 eV, direct or nearly so. The crystal's gap in HSE06 is 4.80 eV."]}, "run_times": {"this_property": ["Our DFT code, r²SCAN+rVV10 single point, 9 runs (8 atoms): from 6 s (90 k-points) to 16 s (18 k-points, cell with vacuum) on 4 vCPUs (AMD EPYC), summing to 95 s.", "Our DFT code, r²SCAN+rVV10 relaxation in a fixed cell, 4 runs (8 atoms, 18 k-points, cell with vacuum): from 16 s (4 steps) to 19 s (5 steps) on 4 vCPUs (AMD EPYC), summing to 69 s.", "Our DFT code, r²SCAN+rVV10 single point with band energies, 2 runs (8 atoms, 18 k-points, cell with vacuum): 20 s (bands at 4 k-points) and 29 s (bands at 30 k-points) on 4 vCPUs (AMD EPYC).", "Our DFT code, HSE06 single point with band energies (8 atoms, 18 k-points, bands at 2 k-points): 67 s on 32 vCPUs (AMD EPYC).", "Our DFT code, HSE06 single point with band energies (8 atoms, 45 k-points, bands at 1 k-point): 27 s on 16 vCPUs (AMD EPYC).", "Together these used 57 vCPU-minutes."]}}